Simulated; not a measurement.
{"formula": "La3Rh4Sn13", "space_group": "Pm-3n", "property": "surface energy and work function", "of": {"face": "(1 1 1)", "terminations": ["3 Sn, with 3 Sn at 1.09 Å beneath it as cut", "3 Sn, with Sn at 0.23 Å and 3 Sn at 1.09 Å beneath it as cut"]}, "method": {"name": "r²SCAN on a slab", "program": "dft", "known_error": "In our r²SCAN tests, work functions were 0.2 eV too low on average and up to 0.7 (37 faces of 16 crystals), and five elements' mean surface energies within 21% of measurement; compounds' are untested."}, "notes": ["The surface stress is rough: in our test on one face of a metal, it went from 0.8 to 1.9 N/m with the mesh and the thickness.", "The cut isn't flat, but goes round some atoms.", "The cut breaks 10.8 La–Sn (3.44 to 3.45 Å), 10.8 Sn–Sn (3.01 to 3.35 Å), 7.2 Rh–Sn (2.68 Å) and 3.6 La–Rh (3.47 Å) bonds per nm², for the two new faces together.", "The slab's two sides differ, so its energy and stress are their means, and any pair of numbers is in the order of the terminations.", "The slab is bare and stoichiometric. A learned potential (PET-OMat) chose its cut and starting positions, from which r²SCAN relaxed it, with its middle held. A reconstruction may have been missed, and no other thickness was tried.", "The values leave out spin–orbit coupling."], "structure": {"cell": {"a": 9.808}, "sites": [["La", "6c", 0.25, 0, 0.5], ["Rh", "8e", 0.25, 0.25, 0.25], ["Sn", "2a", 0, 0, 0], ["Sn", "24k", 0, 0.1536, 0.3052]], "relaxed_in": "r²SCAN", "starting_structure": "a measured one from the Crystallography Open Database", "slab": {"atoms": 80, "thickness_A": 11.3, "surface_cell": {"a": 13.87, "b": 13.87, "gamma": 60.0}}}, "values": {"mean_surface_energy_J_per_m2": 0.97, "work_function_eV": [4.13, 4.15], "mean_tensile_surface_stress_averaged_over_directions_N_per_m": 1.0, "outer_atoms_move_out_from_slab_middle_A": [{"Sn": -0.13}, {"Sn": -0.31}]}, "ground_state": {"method": "r²SCAN", "program": "dft", "energy_above_hull_meV_per_atom": 0, "magnetic_order": "none"}, "notes_on_the_results": {"notes": ["Another cut of this face gives 0.96 J/m², as the mean of its two sides."]}, "run_times": {"this_property": ["The learned potential PET-OMat, first guess at the structure, which DFT may not use (40 atoms): 6 s on 4 vCPUs (AMD EPYC).", "The learned potential PET-OMat, screening and relaxations of candidate slabs, 4 runs: from 60 s (at most 112 atoms, 1 face) to 2.9 min (at most 112 atoms, 3 faces) on 16 vCPUs (Intel Xeon), summing to 8.2 min.", "r²SCAN relaxation in a fixed cell, 5 runs (80 atoms, cell with vacuum): from 4.2 min (16 k-points, 8 steps) to 11 min (16 k-points, 10 steps) on 16 vCPUs (Intel Xeon), summing to 33 min.", "r²SCAN single point, 8 runs: from 64 s (40 atoms, 252 k-points) to 4.8 min (80 atoms, 36 k-points, cell with vacuum) on 16 vCPUs (Intel Xeon), summing to 25 min.", "Together these used 18 vCPU-hours.", "These runs were for 5 cuts of its faces together."]}}